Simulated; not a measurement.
{"formula": "C12H16CaK2N12O16", "space_group": "C2/m", "property": "point defect", "of": {"defect": "F on O's site", "site": ["O", "4i", 0.1058, 0, 0.3318]}, "method": {"name": "r²SCAN+rVV10 supercell at one k-point, searched from several starting structures in PBEsol, corrected for its size, and set against HSE06's band edges", "program": "VASP 6.6.1, with our DFT code for the band edges and the permittivity, and pydefect 0.10.1 for the correction"}, "notes": ["The remaining notes are on the crystal's structure and ground state.", "The gap in r²SCAN+rVV10 is typically 20 to 30% too narrow, by our tests."], "caution": "Some of these results are doubtful; see the notes after them.", "values": {"host_band_gap_eV": 6.2, "stable_charges": [1, -1], "transition_levels": [{"charges": "+1/-1", "above_valence_band_eV": 4.1, "below_conduction_band_eV": 2.1}], "formation_energy_with_fermi_level_at_valence_band_top_eV": {"+1": -2.58, "0": 2.48, "-1": 5.63}, "formation_energy_with_fermi_level_in_mid_gap_eV": 0.52, "growth_for_these_energies": {"chemical_potentials_from_elements_at_0_K_eV": {"F": -3.6, "O": -2.25}, "in_equilibrium_with": ["elemental C", "solid CaCO₃ from the Materials Project", "solid C₃H₃O₃N₃ from the Materials Project", "solid NH₄CH₂O₂N from the Materials Project", "solid KC₃H₂O₃N₃·H₂O", "solid K₂C₃O₃N₃H", "solid CaF₂ from the Materials Project"]}}, "structure": {"cell": {"a": 10.487, "b": 16.267, "c": 6.841, "beta": 97.97}, "sites": [["K", "4i", 0.3602, 0, 0.2213], ["Ca", "2a", 0, 0, 0], ["C", "4g", 0, 0.3208, 0], ["C", "4h", 0, 0.3141, 0.5], ["C", "8j", 0.1024, 0.1832, 0.5909], ["C", "8j", 0.1032, 0.1901, 0.0906], ["O", "4g", 0, 0.3962, 0], ["O", "4h", 0, 0.3894, 0.5], ["O", "4i", 0.1058, 0, 0.3318], ["O", "4i", 0.1923, 0, 0.8579], ["O", "8j", 0.1997, 0.1476, 0.676], ["O", "8j", 0.1999, 0.1538, 0.1748], ["N", "4g", 0, 0.1489, 0], ["N", "4h", 0, 0.1414, 0.5], ["N", "8j", 0.1009, 0.2681, 0.59], ["N", "8j", 0.1005, 0.2751, 0.0911], ["H", "8j", 0.0753, 0.0482, 0.398], ["H", "8j", 0.1787, 0.2986, 0.6681], ["H", "8j", 0.1776, 0.306, 0.1687], ["H", "8j", 0.2018, 0.0487, 0.7766]], "relaxed_in": "r²SCAN+rVV10", "starting_structure": "a measured one from the Crystallography Open Database"}, "ground_state": {"method": "r²SCAN+rVV10", "program": "our DFT code", "energy_above_hull_meV_per_atom": 6, "magnetic_order": "none"}, "notes_on_the_results": {"notes": ["Charges from +1 to −1 were calculated, in a supercell of 118 atoms whose images lie 10.5 Å apart. There, at one mean-value k-point, away from Γ, VASP relaxed 13 defect structures with PBEsol, and then, with r²SCAN+rVV10, the best at each charge that the defect held. A relaxation stops, often at its first step in the second functional, once it is predicted to gain under 4 meV more in the first or 8 meV in the second, and that gain is counted. One that runs out of steps may have up to 50 meV left. The size correction (after Kumagai and Oba) uses a static permittivity of 4.0 to 9.0 by axis. Of three sites it is on the one that is lowest at a charge of +1, by 1.85 and 1.95 eV in PBEsol. Its other charges were started only there, and on another site its levels may differ. Of the six sites that O has, only three were calculated.", "Aligned by the mean electrostatic potential, HSE06's valence-band top lies 0.70 eV below r²SCAN+rVV10's, and its conduction-band bottom 0.47 eV above r²SCAN+rVV10's, whose gap is 5.03 eV with the supercell's settings. Unless it is said below, a deep level stays put while those edges move, so its depth changes by that edge's shift.", "The level (+1/−1) takes more than one electron at once (negative U), and there the charge 0 lies 0.95 eV higher.", "At a charge of +1, it has 2 H at 1.49 Å and 1 Ca at 2.29 Å, where O had 2 H at 0.98 Å and 1 Ca at 2.38 Å, and lies 0.6 Å off the site, and 2 H atoms have moved 1.2 Å off their sites. At a charge of −1, it has 1 Ca at 2.09 Å and 1 K at 2.64 Å, where O had 2 H at 0.98 Å (of which 2 H are now 3.05 to 3.09 Å away), and lies 0.3 Å off the site, and 2 H atoms have moved 3.4 Å away from the defect's site.", "By these energies the crystal can't form from H₂, N₂ and O₂ at 1000 K and 1 bar (−0.71 eV for H, −1.03 eV for N and −1.10 eV for O), so, of the growths that its competing phases allow, the one that needs the least of those gases is taken, whether or not it is the best. These energies put the crystal 4 meV per atom above its competing phases of other formulas, which is within the functional's error, so it is taken as level with them, which narrows the chemical potentials' range or fixes them.", "With the Fermi level less than 2.58 eV above the valence-band top, or less than 0.57 eV below the conduction-band bottom, its energy is below zero, so it would form until it had pushed the Fermi level back. The supercell's shape and volume were held, and the strain around this F reaches its images, so the formation energies may be too high or too low.", "Only the nearest neighbours are listed, so longer bonds may be left out. HSE06 often makes so wide a gap too narrow, by a few tenths of an eV or, in the widest, by over 2 eV, so levels may lie further from one edge or both than is given, and one just inside the true gap may be missed. The edges' error also passes into the formation energies of charged states, and of those with a shallow or localised carrier."], "on_the_method": {"known_error": "Twenty donors' levels were 0.15 eV from measured ones on average, but the seven deeper than 0.1 eV were 0.4 off and the worst 1.4; formation energies were 0.5 eV off for Schottky and Frenkel pairs, nearly all in halides, and a like calculation of neutral oxygen vacancies was 0.8 eV off."}}, "run_times": {"this_property": ["Our DFT code, r²SCAN single point, 2 runs (59 atoms): 14 s (24 k-points) and 21 s (80 k-points) on 16 vCPUs (AMD EPYC).", "Our DFT code, r²SCAN single point with band energies, 3 runs (59 atoms): from 17 s (24 k-points, bands at 32 k-points) to 23 s (36 k-points, bands at 4 k-points) on 16 vCPUs, summing to 62 s.", "Our DFT code, HSE06 single point with band energies (59 atoms, 12 k-points, bands at 3 k-points): 5.1 min on 16 vCPUs (Intel Xeon).", "Our DFT code, r²SCAN DFPT Γ-point phonons, permittivity and Born charges with their ground state (59 atoms, 24 k-points, further k-points of its own for the field's response): 4.2 min on 16 vCPUs (Intel Xeon).", "pydefect, finite-size charge corrections, 14 runs: 2 to 4 s each on 4 vCPUs (AMD EPYC), summing to 39 s.", "Its runs, timed or not, include those on the perfect crystal, and any on an element, but not those behind its hull of competing phases."]}}